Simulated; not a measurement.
{"formula": "BaCo2Ga2", "space_group": "Fddd", "property": "Bader charges", "method": {"name": "r²SCAN, with Bader's analysis of the density", "program": "our DFT code", "known_error": "In our tests on over 100 crystals, our DFT code's and VASP's mean charges of an element differed by 0.01 e in the median, and by about 0.3 e at most, in perchlorates, where our DFT code's match a calculation with all the electrons."}, "notes": ["A Bader charge is not an oxidation state: in a salt it's usually smaller, and in an alloy it also counts how the atoms share the space.", "Our own script averages the atoms' charges, and gives any maximum of the density on a bond between two like atoms of a non-metal or metalloid to those atoms.", "Electrons between the atoms, as in an electride, count as an atom's unless the density has a maximum there.", "The remaining notes are on the crystal's structure and ground state.", "r²SCAN puts the magnetic metals Cr, Fe and Co too low in energy beside many of their compounds, so one that has been made can seem unstable, most of all where that element is among its competing phases.", "r²SCAN can give a metal moments that are too large, or that the real one lacks, and can choose the wrong order."], "values": {"mean_charges_e": {"Ba": 1.25, "Co": -0.37, "Ga": -0.25}, "mean_basin_volumes_Å3": {"Ba": 26.0, "Co": 17.1, "Ga": 20.2}}, "structure": {"origin_choice": 2, "cell": {"a": 6.137, "b": 10.593, "c": 12.384}, "sites": [["Ba", "8a", 0.125, 0.125, 0.125], ["Co", "16g", 0.125, 0.125, 0.5081], ["Ga", "16f", 0.125, 0.445, 0.125]], "relaxed_in": "r²SCAN", "starting_structure": "a guess, made by putting other elements into a known structure and scaling its cell"}, "ground_state": {"method": "r²SCAN", "program": "our DFT code", "energy_above_hull_meV_per_atom": 248, "magnetic_order": "antiferromagnetic"}, "run_times": {"this_property": ["Our DFT code, r²SCAN single point with Bader charges (10 atoms, 432 k-points, spin-polarised): 80 s on 16 vCPUs (AMD EPYC)."]}}